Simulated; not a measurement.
{"material": "perovskite CaTiO₃ with 2 Na for Ca and 2 Nb for Ti in 8 formula units, with its cations in a quasi-random order, stress-free", "wanted": "its permittivity, soft modes and gap, as a capacitor's dielectric", "series": ["perovskite ATiO₃ with 2 Na for A and 2 Nb for Ti in 8 formula units, with its cations in a quasi-random order, stress-free: A changes", "perovskite CaTiO₃ with 2 Na for Ca and 2 M for Ti in 8 formula units, with its cations in a quasi-random order, stress-free: M changes", "perovskite CaTiO₃ with 2 Na for Ca in 8 formula units, made neutral, with its cations in a quasi-random order, stress-free: what makes it neutral changes", "perovskite CaTiO₃ with 2 M for Ca and 2 Nb for Ti in 8 formula units, with its cations in a quasi-random order, stress-free: M changes", "perovskite CaTiO₃ with n times 1 Na for Ca and 1 Nb for Ti, with its cations in a quasi-random order, stress-free: the share changes"], "method": "Plane-wave PAW DFT in VASP 6.6.1 (a patched build, r10), at 0 K and without spin, in a neutral periodic cell, Ca₆Na₂Ti₆Nb₂O₂₄. It has a cutoff of 600 eV, mostly the GW potentials, a correction for Pulay stress, and 8 k-points, moved a quarter of a step off Γ. Its cations' order is the one in that cell whose pair correlations are nearest to a random alloy's. The learned potential PET-MAD searched for distortions from 34 shaken starts, and PBEsol relaxed its lowest 3 minima and went on from the lowest. As the cell repeats, its added Na and Nb atoms form endless rows of sites under 4 Å apart. Each functional relaxed the atoms and the lattice itself, and went on downhill wherever a vibration at Γ was unstable, alone or with a strain, whose stiffness was taken from the learned potential. So only distortions with this cell's period were tried. Force constants are by central differences: along all 117 directions in PBEsol, and along the soft and polar ones (21 in r²SCAN+rVV10 and 22 in the LDA) in the others, with PBEsol's between the rest. Optical permittivities and Born charges are by perturbation theory, which VASP doesn't have for meta-GGAs. So each permittivity that is labelled r²SCAN+rVV10 has that functional's structure and forces, but PBEsol's optical part and Born charges on that structure. For fields of 1 MV/cm, the atoms are relaxed at fixed strain under the field's forces on their zero-field Born charges, with the symmetry that the field leaves. Gaps are on a finer mesh through Γ. A hybrid's is for the r²SCAN+rVV10 structure, as PBEsol's gap there plus the hybrid's change from it on a coarse mesh. The dielectric-dependent hybrid is PBE0 with its share of exact exchange set to 1 over PBEsol's mean optical permittivity there. In r²SCAN+rVV10 the force on an atom of Na has a numerical ripple as it crosses the real-space grid. That was measured by sliding the whole crystal rigidly, at one k-point, and taken off the force constants, though some of it remains in the structure and in the values in a field. ", "definitions": "Permittivities are relative and at fixed strain, for one domain with classical ions at 0 K, and have no part from moving walls, hopping defects or carriers. a, b and c are the conventional axes of the ideal perovskite structure, as this cell deforms them. Where it shears them, values along a, b and c are along the three perpendicular directions that lie nearest to them. A mean is a third of the trace. A numerical range is for every force constant being 0.1 eV/Å² stiffer or softer, and a permittivity is given as over a value where a direction that carries a dipole is too flat to resolve. The permittivity between two fields is the change in electric displacement over the change in field, each applied to the relaxed cell. An axis's soft mode is the lowest transverse vibration that gives at least a tenth of the ions' permittivity along it, or else the one that gives most. Where several give about a tenth, a slight change in the forces can change which that is. A negative frequency is an imaginary one. A polar distortion is one that allows a polarisation which the ions on their ideal sites wouldn't, and may be only a dopant's off-centring. Shifts are from the nearest ideal sites, less the anions' mean shift. Their polarisation has no part from the electrons, and includes that of the atoms that move around a dopant or vacancy, which isn't ferroelectricity. Space groups hold within 0.012 Å, and coordinations are Hoppe's effective ones. A cell's framework is the bonds of the cations on Ti's sites, up to 1.3 times each one's mean length. The cell counts as its phase while it keeps most of the ideal framework's bonds, gains few others, and keeps roughly its shape, so it may be tilted, distorted, or rebuilt around a dopant.", "known_errors": ["Against measurements, where the first method is judged by marks that were set beforehand. In these checks alone, a cell with any polar distortion counts as having a 1/ε of 0, since none of the measured crystals is ferroelectric.", "1/ε of titanates and KTaO₃ at room temperature, in r²SCAN+rVV10, PBEsol and the LDA: 5 values are off by a mean 46%, 61% and 32%, or with signs −43%, −61% and −12% (mark 20%). That misses. Scored again afterwards, with each polar cell's own permittivity: 5 values are off by a mean 36%, 42% and 32%, or with signs −33%, −41% and −12%.", "1/ε of rutile, titanates and BaZrO₃ under 50 K, in r²SCAN+rVV10, PBEsol and the LDA: 6 values are off by a mean 32%, 49% and 31%, or with signs −27%, −49% and −2.7% (mark 20%). That misses.", "1/ε between undoped oxides or their axes, in r²SCAN+rVV10, PBEsol and the LDA: 20 changes are off by 23%, 24% and 26% of their mean size (mark 50%); the sign is right in 20, 20 and 20 of 20 (mark 80%). That passes. Scored again afterwards, with each polar cell's own permittivity: 20 changes are off by 24%, 26% and 26% of their mean size; the sign is right in 20, 19 and 20 of 20.", "1/ε with doping or alloying, in rutile, perovskites and MgO, where Al in rutile has only a sign, in r²SCAN+rVV10, PBEsol and the LDA: 7 changes are off by 132%, 122% and 136% of their mean size (mark 50%); the sign is right in 8, 5 and 7 of 10 (mark 80%). That misses. Scored again afterwards, with each polar cell's own permittivity: 7 changes are off by 62%, 72% and 63% of their mean size; the sign is right in 8, 6 and 7 of 10.", "Whether a crystal, alloy or strained film is ferroelectric when cold, in r²SCAN+rVV10, PBEsol and the LDA: it's right in 17, 15 and 17 of 19 (mark 80%). That passes.", "SrTiO₃'s permittivity between ±1 MV/cm at room temperature, from a fit that is probably extrapolated, and which of two directions in rutile a field lowers more, in r²SCAN+rVV10, PBEsol and the LDA: 1 value is off by 39%, 54% and 17%, or with signs 39%, 54% and 17% (mark 30%); the sign is right in 1, 1 and 1 of 1 (mark 100%). That misses.", "Undoped oxides' soft modes at room temperature, in r²SCAN+rVV10, PBEsol and the LDA: 11 values are off by a mean 17%, 27% and 15%, or with signs −14%, −27% and −9% (mark 15%). That misses.", "Undoped oxides' lattice constants at room temperature, in r²SCAN+rVV10, PBEsol and the LDA: 12 values are off by a mean 0.2%, 0.3% and 1.2%, or with signs −0.2%, −0.3% and −1.2% (mark 0.5%). That passes.", "Undoped oxides' optical permittivity, which for the first method is PBEsol's on its structure, in r²SCAN+rVV10, PBEsol and the LDA: 7 values are off by a mean 15%, 16% and 15%, or with signs 15%, 16% and 15% (mark 10%). That misses.", "Undoped oxides' gaps, mostly optical ones, in HSE06, the dielectric-dependent hybrid, r²SCAN+rVV10, PBEsol and the LDA: 18 values are off by a mean 8%, 6%, 29%, 42% and 40%, or with signs −2.6%, 3.0%, −29%, −42% and −40% (mark 10%); 11 changes are off by 38%, 20%, 38%, 48% and 43% of their mean size (mark 50%); the sign is right in 10, 11, 10, 9 and 10 of 11 (mark 80%). That passes.", "Undoped CaTiO₃'s permittivity in r²SCAN+rVV10 is about 290 to 590 along its axes, against a measured 170 at room temperature (quoted by Železný and others).", "A ferroelectric cell's permittivity is that of one frozen domain. So a dopant or strain that makes it more polar can lower it here, and yet raise it at room temperature, by bringing the Curie point nearer. No such permittivity has a check against measurements.", "A finer k-mesh moved a soft mode's force constant by up to 0.1 eV/Å² in rutile, anatase and SrTiO₃, which is about 3% of a permittivity of 100, and 30% of one of 1,000. Equivalent axes can differ by as much. Four cases were repeated whole on finer meshes, which moved their gaps by under 1%.", "In the first 63 repeats in Quantum ESPRESSO, with other potentials, PBEsol's 1/ε differed by a median 3%. Soft crystals differed more: KTaO₃'s permittivity was about 330 here and 2,500 there, and BaO's 109 and 75.", "A doped cell is one arrangement, and not an average over them. So the arrangement, and the cell's shape, can decide the sign of a change, and of a trend with the share.", "The learned potential slightly favours polar forms. Of the first 135 cells that were searched again from another seed, two ended lower, by 1 and 4 meV per formula unit. "], "doubts": ["Some of these results are doubtful; see the notes after them."], "static_permittivity_along_a_b_c": {"r²SCAN+rVV10": [71.2, 200, 174], "PBEsol": [68.8, 176, 142], "LDA": [70.8, 125, 153]}, "mean_static_permittivity": {"r²SCAN+rVV10": 148, "PBEsol": 129, "LDA": 116}, "principal_static_permittivities": {"r²SCAN+rVV10": [69.7, 164, 211], "PBEsol": [67.0, 142, 178], "LDA": [69.6, 121, 158]}, "optical_permittivity_along_a_b_c": {"PBEsol on the r²SCAN+rVV10 structure": [5.81, 6.04, 5.99], "PBEsol": [5.77, 6.01, 5.95], "LDA": [5.93, 6.1, 6.07]}, "along b (the most polarisable axis in PBEsol)": {"static_permittivity's_numerical_range": {"r²SCAN+rVV10": [179, 229], "PBEsol": [161, 195], "LDA": [118, 133]}, "permittivity_between_fields_of_±1_MV_per_cm": {"r²SCAN+rVV10": 129, "PBEsol": 135, "LDA": 107}, "polarisation_gained_in_each_field_uC_per_cm2": {"r²SCAN+rVV10": [11.94, 10.7], "PBEsol": [13.63, 10.09], "LDA": [9.78, 8.98]}, "energy_stored_in_each_field_J_per_cm3": {"r²SCAN+rVV10": [5.18, 4.53], "PBEsol": [5.72, 4.46], "LDA": [4.53, 4.15]}}, "soft_mode_along_a_b_c_per_cm": {"r²SCAN+rVV10": [94, 64, 85], "PBEsol": [92, 74, 88], "LDA": [108, 85, 84]}, "its_share_of_the_ions'_permittivity": {"r²SCAN+rVV10": [0.15, 0.54, 0.36], "PBEsol": [0.14, 0.46, 0.18], "LDA": [0.09, 0.29, 0.35]}, "the_cell's_lowest_and_highest_optical_vibration_per_cm": {"PBEsol": [74, 843]}, "gap_eV": {"r²SCAN+rVV10": 2.81, "PBEsol": 2.44, "LDA": 2.43, "HSE06": 3.94, "dielectric-dependent hybrid": 3.94}, "dielectric-dependent_hybrid's_share_of_exact_exchange": 0.168, "space_group": {"r²SCAN+rVV10": "P1, with a polar distortion", "PBEsol": "P1, with a polar distortion", "LDA": "P1, with a polar distortion"}, "a_b_c_A": {"r²SCAN+rVV10": [3.843, 3.823, 3.826], "PBEsol": [3.843, 3.821, 3.826], "LDA": [3.798, 3.784, 3.787]}, "angles_deg": {"r²SCAN+rVV10": [90.0, 91.0, 89.9], "PBEsol": [90.0, 91.1, 89.9], "LDA": [89.9, 91.2, 89.9]}, "volume_per_formula_unit_A3": {"r²SCAN+rVV10": 56.21, "PBEsol": 56.17, "LDA": 54.42}, "mean_polar_shift_of_Ti_along_a_b_c_A": {"r²SCAN+rVV10": [-0.104, -0.004, 0.036], "PBEsol": [-0.11, -0.012, 0.046], "LDA": [-0.087, -0.003, 0.025]}, "polarisation_of_the_ions'_shifts_by_formal_charges_uC_per_cm2": {"r²SCAN+rVV10": 17.0, "PBEsol": 18.5, "LDA": 14.7}, "mean_angle_at_the_anions_that_join_octahedra_deg": {"r²SCAN+rVV10": 153.9, "PBEsol": 153.9, "LDA": 153.0}, "what_explains_them_in_r²SCAN+rVV10": {"by_element": {"Na": {"mean_bond_A": 2.512, "shortest_bond_A": 2.308, "coordination": 7.1, "largest_shift_A": 0.13, "mean_PBEsol_born_charge_along_a_b_c_e": [1.08, 1.13, 1.13]}, "Ca": {"mean_bond_A": 2.461, "shortest_bond_A": 2.299, "coordination": 7.7, "largest_shift_A": 0.33, "mean_PBEsol_born_charge_along_a_b_c_e": [2.49, 2.39, 2.41]}, "Ti": {"mean_bond_A": 1.948, "shortest_bond_A": 1.831, "coordination": 5.7, "largest_shift_A": 0.14, "mean_PBEsol_born_charge_along_a_b_c_e": [6.41, 6.95, 6.83]}, "Nb": {"mean_bond_A": 1.971, "shortest_bond_A": 1.897, "coordination": 5.8, "largest_shift_A": 0.1, "mean_PBEsol_born_charge_along_a_b_c_e": [7.69, 7.78, 7.71]}, "O": {"largest_shift_A": 0.54, "mean_PBEsol_born_charge_along_a_b_c_e": [-2.95, -3.08, -3.05]}}, "framework's_bonds": {"ideal": 48, "lost": 0, "new": 0}, "valence_edge": {"over_the_mean_potential_at_the_oxygen_cores_eV": 122.08, "elements'_shares": {"O": 0.95}}, "conduction_edge": {"over_the_mean_potential_at_the_oxygen_cores_eV": 124.88, "elements'_shares": {"Ti": 0.71, "Nb": 0.23, "O": 0.05}}}, "changes": {"from": "perovskite CaTiO₃, stress-free", "1000 over the mean static permittivity": {"r²SCAN+rVV10": 4.7, "PBEsol": 7.5, "LDA": 3.4, "methods_agree_on_the_sign": "yes", "note": "In PBEsol this change is only an estimate, since a direction in the cell that it's compared with is too flat to resolve. With a force constant of 0.02 eV/Å² there, 1000 over that cell's permittivity is 0.2, but it could be from 0 to 0.9."}, "the permittivity between fields of ±1 MV/cm along the most polarisable axis": {"r²SCAN+rVV10": -62.0, "PBEsol": -73.0, "LDA": -42.0, "methods_agree_on_the_sign": "yes"}, "the gap, in eV": {"r²SCAN+rVV10": -0.03, "PBEsol": 0.01, "LDA": 0.01, "HSE06": -0.03, "dielectric-dependent hybrid": 0.08, "methods_agree_on_the_sign": "no"}}, "r²SCAN+rVV10_structure": {"cell_A": [[7.685, 0.007, -0.067], [0.007, 7.647, 0.002], [-0.067, 0.002, 7.653]], "fractional_positions": {"Na": "0.0112 0.9851 0.9964; 0.5118 0.9866 0.9967", "Ca": "0.0175 0.9898 0.4746; 0.9820 0.5084 0.0332; 0.9696 0.5084 0.5091; 0.5115 0.9923 0.4685; 0.4736 0.5093 0.0270; 0.4814 0.5109 0.5181", "Ti": "0.2412 0.2504 0.2543; 0.2464 0.7526 0.2515; 0.2365 0.7481 0.7521; 0.7370 0.2494 0.2493; 0.7433 0.7540 0.2485; 0.7401 0.7473 0.7594", "Nb": "0.2479 0.2434 0.7547; 0.7488 0.2449 0.7579", "O": "0.2099 0.2996 0.9976; 0.0064 0.2860 0.2962; 0.2145 0.0025 0.2282; 0.3049 0.2150 0.4998; 0.0027 0.2086 0.6926; 0.2879 0.0010 0.7905; 0.2176 0.7068 0.9969; 0.0032 0.7171 0.2865; 0.2922 0.5009 0.2783; 0.2907 0.7884 0.4991; 0.0044 0.7895 0.7060; 0.2182 0.5010 0.6956; 0.8056 0.2181 0.9993; 0.5041 0.2201 0.2038; 0.7734 0.0008 0.2967; 0.7073 0.2927 0.4980; 0.5044 0.3052 0.7932; 0.7004 0.0003 0.7156; 0.7899 0.7778 0.9983; 0.5018 0.7792 0.2156; 0.7282 0.4989 0.2053; 0.7168 0.7106 0.4979; 0.5058 0.6994 0.7819; 0.8101 0.4994 0.7758"}}, "notes_on_the_results": {"doubts": ["In r²SCAN+rVV10, PBEsol and the LDA the cell is polar, so its permittivity may be a frozen ferroelectric's, and far from that at room temperature."]}, "run_times": ["a search with the learned potential PET-MAD, 3 runs (20 to 40 atoms): 82 to 179 s each on 16 vCPUs (AMD EPYC, Intel Xeon).", "PBEsol relaxation in VASP, 4 runs (40 atoms): 296 to 441 s each on 32 vCPUs (AMD EPYC).", "PBEsol forces on displaced atoms in VASP, 13 runs (40 atoms): 1,222 to 2,004 s each on 32 vCPUs (AMD EPYC, Intel Xeon).", "r²SCAN+rVV10 relaxation in VASP, 2 runs (40 atoms): 1,060 to 1,228 s each on 32 vCPUs (AMD EPYC, Intel Xeon).", "PBEsol permittivity and Born charges by perturbation theory in VASP, 2 runs (40 atoms): 1,624 to 2,140 s each on 32 vCPUs (AMD EPYC).", "r²SCAN+rVV10 forces on displaced atoms in VASP, 8 runs (40 atoms): 659 to 1,298 s each on 32 vCPUs (AMD EPYC, Intel Xeon).", "r²SCAN+rVV10 forces on a crystal that slides across the grid in VASP, 5 runs (20 to 40 atoms): 368 to 1,873 s each on 16 vCPUs (Intel Xeon).", "r²SCAN+rVV10 relaxation under constant forces in VASP, 5 runs (40 atoms): 1,192 to 1,550 s each on 32 vCPUs (AMD EPYC, Intel Xeon).", "r²SCAN+rVV10 levels on a fine mesh in VASP (40 atoms): 576 s on 32 vCPUs (Intel Xeon).", "PBEsol relaxation under constant forces in VASP, 2 runs (40 atoms): 455 to 465 s each on 32 vCPUs (AMD EPYC).", "PBEsol levels on a fine mesh in VASP, 2 runs (40 atoms): 348 to 818 s each on 32 vCPUs (AMD EPYC, Intel Xeon).", "LDA relaxation in VASP (40 atoms): 497 s on 32 vCPUs (AMD EPYC).", "LDA forces on displaced atoms in VASP, 4 runs (40 atoms): 300 to 1,250 s each on 32 vCPUs (AMD EPYC).", "LDA permittivity and Born charges by perturbation theory in VASP (40 atoms): 2,706 s on 32 vCPUs (Intel Xeon).", "LDA relaxation under constant forces in VASP, 2 runs (40 atoms): 338 to 380 s each on 32 vCPUs (AMD EPYC).", "LDA levels on a fine mesh in VASP (40 atoms): 696 s on 32 vCPUs (AMD EPYC).", "HSE06 single point in VASP, 3 runs (20 to 40 atoms): 344 to 1,175 s each on 32 vCPUs (AMD EPYC, Intel Xeon).", "dielectric-dependent hybrid single point in VASP (40 atoms): 726 s on 32 vCPUs (AMD EPYC).", "PBEsol relaxation in VASP, 6 runs (20 atoms): 103 to 179 s each on 16 vCPUs (AMD EPYC, Intel Xeon).", "PBEsol forces on displaced atoms in VASP, 4 runs (20 atoms): 582 to 839 s each on 16 vCPUs (AMD EPYC).", "r²SCAN+rVV10 relaxation in VASP, 3 runs (20 atoms): 574 to 1,272 s each on 16 vCPUs (AMD EPYC).", "PBEsol permittivity and Born charges by perturbation theory in VASP, 2 runs (20 atoms): 672 to 872 s each on 16 vCPUs (AMD EPYC).", "r²SCAN+rVV10 forces on displaced atoms in VASP, 7 runs (20 atoms): 474 to 1,066 s each on 16 vCPUs (AMD EPYC, Intel Xeon).", "LDA relaxation in VASP, 2 runs (20 atoms): 141 to 279 s each on 16 vCPUs (AMD EPYC).", "LDA forces on displaced atoms in VASP, 3 runs (20 atoms): 151 to 623 s each on 16 vCPUs (AMD EPYC).", "PBEsol levels on a fine mesh in VASP, 2 runs (20 atoms): 107 to 190 s each on 16 vCPUs (AMD EPYC, Intel Xeon)."]}